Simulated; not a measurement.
{"film": "amorphous In–Ga oxide (In:Ga = 1:2)", "defect": "an oxygen vacancy", "method": "Plane-wave PAW DFT in VASP 6.6.1, with the potentials In_d, Ga_d_GW, Zn, O and H, at 450 eV, in a periodic amorphous cell of about 72 metal atoms, made self-consistent at the one k-point (¼, ¼, ¼). Each run begins with a rough one in PBEsol, which in a charged cell gives a BRMIX warning, as it starts from neutral atoms. Every run is a single point at a structure that r²SCAN relaxed in our DFT code, in a cell that a learned potential had quenched. A defect's structure is a minimum from a search about one site. It needn't be the lowest there, nor its charge the stable one. The cell has one defect for about 100 O, and a uniform background cancels any charge. Its O are matched to the perfect film's by the least movement, which also names any vacant site, and a distance from the defect is from the nearest of that site and its H. r²SCAN and LAK are meta-GGAs, and HSE06 is a screened hybrid. A shift is a core electron's binding energy, as XPS sees it, less its element's mean in the perfect cell. An initial-state shift has no hole, and is that of the depth of r²SCAN's 1s level, for the metals too. A shift with the hole comes from the cost in total energy of taking an electron from one atom's O 1s, In 3d, Ga 2p or Zn 2p shell and out of the cell, while the valence electrons relax, without spin, and the atoms and the other core electrons are held. That cost less the 1s level's depth is set against its mean over eight O, or two atoms of that metal, drawn at random from the perfect cell, and the difference is added to the initial-state shift. A defect's cell is aligned with the perfect one on the levels of the half of the atoms that lie furthest from the defect. The atoms described are any hydroxyl's O, the nearest metal to any H on metal and, where electrons are trapped, the nearby metal or pair of metals whose spheres gain most s electrons in r²SCAN. Beside an H, those must also match the metals that hold the electrons in our DFT code. If that leaves no O or no metal, the most changed one is added, which is that within 4 Å whose 1s level the defect moves most, up or down. In, Ga and Zn count as bonded to O within 2.65, 2.35 and 2.5 Å, and to H within 2.45, 2.2 and 2.25, and H to O within 1.3.", "film's_making": "The film is modelled by 8 cubic, periodic and stoichiometric cells of 180 atoms, with no surface and no hydrogen of their own. A learned potential cooled each from a melt, at 10 K/ps from 1,900 to 700 K, at no pressure. r²SCAN relaxed the cells to zero pressure, though a cube keeps a shear stress of about 1 GPa, and aged them: it put a vacancy (neutral, and +2) or a proton at each O, or a hydride beside each metal atom, relaxed, undid that and relaxed again, and kept any form that was over 0.04 eV lower with no O–O or metal–metal bond. A wider search can still find lower ones. A sputtered or ALD film isn't made so, and its structure may differ.", "known_errors": "An initial-state shift can have the wrong sign beside a defect: in our first 450 or so defects, r²SCAN's hole added 0.4 to 1.0 eV at a hydroxyl, and took 0.3 to 1.0 eV from a metal with trapped electrons, 0.2 ± 0.1 from a hydride's metal and 0.1 ± 0.2 from an O beside a vacancy. Beside a charged defect that was alone, with no free carriers, the shifts would be roughly 0.2 eV higher for each positive charge and lower for each negative one, which can be 100% of them, and that isn't added. The few drawn atoms leave the zero of the shifts with a hole unsure by about 0.04 eV, or 8% of a shift of 0.5 eV. In five defects' cells, a cutoff of 600 eV or four k-points moved r²SCAN's shifts by at most 0.01 eV, or 2% of their mean size. Between gases, such shifts were within about 5% of those of PySCF with all electrons, though each metal had only two or three gases. No larger cell was tried, and no second code has repeated a film.", "lab_check": "Against hydroxyls' measured O 1s shifts in eight crystalline hydroxides and oxyhydroxides, r²SCAN's were 14% (0.16 eV) off on average, mostly too small, which passes our bar of 25%. LAK's and HSE06's were 12% off. In amorphous InGaZnO₄, ZnGa₂O₄ and ZnAl₂O₄, seven separations of O 1s from a metal's line, less the same in that metal's own oxide, were 92% (0.23 eV) off in r²SCAN, which misses that bar, though the sources themselves scatter by 0.1 to 0.3 eV. The shifts of metal–metal bonds in GaSe and InSe had the right sign and were 33% too small, but are too few for a test. No shift at a vacancy or a hydride was checked.", "series": "XPS shifts: oxygen vacancies in amorphous In–Ga oxide (In:Ga = 1:2)", "cell": {"name": "cell 2, site 159", "atoms_with_no_defect": "In24 Ga48 O108", "side_Å": 13.1, "film's_density_g/cm³": 5.82}, "charge": "0", "metals_about_the_vacant_site_in_the_perfect_film": "In4", "atoms_within_4_Å_of_the_defect_or_described_below,_by_their_numbers_in_this_cell,_xyz_in_Å": "the vacant site: 0.00 0.00 0.00; In 17: 1.36 0.30 -1.31; O 79: -1.74 1.01 0.29; In 20: 0.07 2.02 0.70; In 22: -1.56 -0.07 -1.48; O 138: 2.17 -0.51 1.66; O 104: -0.34 -1.89 -2.17; O 75: -0.20 0.82 -2.84; O 146: -2.41 -1.87 -0.73; O 133: -0.96 -1.30 2.80; O 142: 0.84 -3.04 0.83; Ga 43: 2.44 -2.07 0.69; O 82: 2.69 -1.54 -1.10; O 96: 2.99 1.49 -0.64; O 100: 1.67 2.47 1.88; In 15: 1.02 -0.93 3.37; In 6: -1.16 -3.03 1.69; Ga 26: -2.84 1.71 1.56; O 105: -1.31 2.38 2.56; In 23: 3.42 1.19 1.35; O 167: -0.47 3.85 -0.37", "atoms": [{"line": "O 1s of atom 146", "is": "the most changed O within 4 Å", "neighbours_(and_how_many_O_each_metal_has)": "Ga at 1.85 Å (4 O), Ga at 1.98 Å (5 O), In at 2.13 Å (5 O)", "from_the_defect_Å": 3.13, "in_the_perfect_film": "Ga at 1.92 Å (4 O), In at 2.11 Å (5 O), In at 2.14 Å (6 O), Ga at 2.23 Å (6 O)", "moved_from_there_Å": 0.36, "initial-state_shift_in_r²SCAN_eV": -0.14, "of_which_the_change_from_the_perfect_film_eV": -0.47, "shift_with_the_hole_eV": {"r²SCAN": -0.26, "LAK": -0.25, "HSE06": -0.26}}, {"line": "In 3d of atom 17", "is": "a metal with a share of the trapped electrons", "neighbours": "O at 2.13, 2.24 and 2.28 Å; nearest metal In at 2.94 Å", "from_the_defect_Å": 1.91, "in_the_perfect_film": "O at 2.11, 2.14, 2.15, 2.21, 2.33 and 2.38 Å; nearest metal In at 3.10 Å", "moved_from_there_Å": 0.63, "s_electrons_gained_in_r²SCAN": 0.21, "initial-state_shift_in_r²SCAN_eV": 0.62, "of_which_the_change_from_the_perfect_film_eV": 0.27, "shift_with_the_hole_eV": {"r²SCAN": 0.01, "LAK": 0.03, "HSE06": -0.02}}, {"line": "In 3d of atom 20", "is": "a metal with a share of the trapped electrons", "neighbours": "O at 2.04, 2.11, 2.18 and 2.35 Å; nearest metal In at 2.94 Å", "from_the_defect_Å": 2.14, "in_the_perfect_film": "O at 2.01, 2.09, 2.20, 2.23 and 2.26 Å; nearest metal Ga at 3.04 Å", "moved_from_there_Å": 0.16, "s_electrons_gained_in_r²SCAN": 0.07, "initial-state_shift_in_r²SCAN_eV": 0.29, "of_which_the_change_from_the_perfect_film_eV": -0.08, "shift_with_the_hole_eV": {"r²SCAN": -0.26, "LAK": -0.32, "HSE06": -0.29}}], "other_atoms_within_4_Å": {"columns": "the atom (and its neighbours), its distance from the defect in Å, its initial-state shift in r²SCAN, and the change in that from the perfect film, in eV", "rows": ["O 79 (In2Ga) 2.03 -0.21 0.17", "In 22 (5 O) 2.15 -0.05 0.14", "O 138 (In2Ga) 2.78 0.21 0.23", "O 104 (In2Ga) 2.90 -0.58 -0.05", "O 75 (In2Ga) 2.96 -0.37 -0.38", "O 133 (In2Ga) 3.23 0.27 0.05", "O 142 (InGa2) 3.27 0.09 -0.06", "Ga 43 (4 O) 3.27 0.25 0.09", "O 82 (InGa2) 3.29 0.65 0.03", "O 96 (In2Ga) 3.40 -0.26 -0.34", "O 100 (In2Ga) 3.53 -0.46 -0.21", "In 15 (5 O) 3.64 -0.04 0.11", "In 6 (5 O, was 6 O) 3.66 0.27 -0.03", "Ga 26 (4 O) 3.66 -0.12 -0.04", "O 105 (In2Ga2) 3.73 0.55 -0.10", "In 23 (5 O) 3.86 -0.13 -0.12", "O 167 (InGa2) 3.90 0.50 0.01"]}, "initial-state_shifts_in_r²SCAN_of_the_cell's_107_O": {"mean_change_from_the_perfect_film_of_the_12_within_4_Å_eV": -0.09, "greatest_eV": {"here": 0.92, "at_the_same_sites_in_the_perfect_film": 0.82}, "number_over_+0.8_eV": {"here": 2, "at_the_same_sites_in_the_perfect_film": 1}}, "mean_seconds_for_one_hole_on_16_vCPUs,_with_the_last_two_starting_from_r²SCAN's_orbitals": {"the start in PBEsol": 381, "r²SCAN": 571, "LAK": 710, "HSE06": 3431}, "run_times": ["r²SCAN ground state, with core levels and field gradients, in VASP, 2 runs (179 to 180 atoms): 645 to 780 s each on 16 vCPUs (AMD EPYC, Intel Xeon).", "single points with a core hole in r²SCAN, then LAK, then HSE06, in VASP, 3 runs (179 atoms): 3,175 to 8,254 s each on 16 vCPUs (AMD EPYC, Intel Xeon).", "LAK ground state, with core levels and field gradients, in VASP (179 atoms): 884 s on 16 vCPUs (Intel Xeon).", "HSE06 ground state, with core levels and field gradients, in VASP (179 atoms): 3,273 s on 16 vCPUs (AMD EPYC)."]}